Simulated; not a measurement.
{"formula": "La3CuSiS7", "space_group": "P6_3", "property": "orbital make-up of the electronic states", "method": {"name": "r²SCAN, with Löwdin's projections of the states", "program": "our DFT code", "known_error": "In our tests on 61 crystals, our DFT code and VASP agreed within 0.05 eV on a centre and 1 point on a share nine times in ten, but another choice of orbitals often changes a share by 10 to 60% of itself, and typically moves a centre by 0.1 eV, or by 0.3 for an early metal's d and 0.7 for a metal's p."}, "notes": ["Our DFT code projects the states on free atoms' orbitals, made orthogonal by Löwdin's method, and our own script averages over energy, so counts and shares are approximate.", "A shell's centre is the mean energy of the middle 80% of its filled states, over all its element's atoms, and its marks are the means around their 10% and 90% points. Its count includes its share of the bonds, so a formally empty shell has one too.", "Energies are from the valence-band top, and states are counted down to −12 eV, or −17 for La 5d, Si 3p and S 3p. A shell may have gaps between its marks, so its centre is a mean and needn't be a level. Weight in a distant band can pull a mark far out, and the centre too.", "The shares of the highest filled and the lowest empty state are means over any states that are degenerate with them. Those within 0.3 eV can differ, since a flatter band nearby can outweigh that state.", "The rest of the states lies in shells that aren't named, such as most elements' outer s, or in no orbital, as between the atoms. Most metals' empty p shells aren't projected on, so their neighbours' counts and shares take in part of that weight.", "The d shell of La is wide enough to take in part of the neighbours' states, so its weight in the filled states can be too high.", "The f shell of La is empty in the free atom, so its count is mixed in from other states, and its weight in the filled states depends much on the projection.", "r²SCAN puts the empty f levels of La too low, so their share of the lowest empty states can be too high.", "The remaining notes are on the crystal's structure and ground state.", "r²SCAN puts Cu's and Ag's filled d levels too high, so such a compound's gap is typically 0.6 to 1.1 eV too narrow, and can close."], "values": {"filled_shells": {"La 5d": {"electrons_per_atom": 1.7, "centre_eV": null, "lower_mark_eV": null, "upper_mark_eV": -0.9}, "La 4f": {"electrons_per_atom": 0.2, "centre_eV": -1.56, "lower_mark_eV": -4.1, "upper_mark_eV": -0.2}, "Cu 3d": {"electrons_per_atom": 9.7, "centre_eV": -1.49, "lower_mark_eV": -3.2, "upper_mark_eV": -0.3}, "Si 3p": {"electrons_per_atom": 2.2, "centre_eV": null, "lower_mark_eV": null, "upper_mark_eV": -3.3}, "S 3p": {"electrons_per_atom": 4.7, "centre_eV": -2.44, "lower_mark_eV": -4.7, "upper_mark_eV": -0.8}}, "shares_within_0.3_eV_of_the_valence_band_top_percent": {"S 3p": 47, "Cu 3d": 40, "La 5d": 6, "La 4f": 4, "the rest": 3}, "shares_within_0.3_eV_of_the_conduction_band_bottom_percent": {"La 5d": 70, "La 4f": 15, "S 3p": 4, "Si 3p": 2, "the rest": 10}, "shares_of_the_highest_filled_state_percent": {"S 3p": 59, "Cu 3d": 28, "La 4f": 5, "La 5d": 5, "the rest": 3}, "shares_of_the_lowest_empty_state_percent": {"La 5d": 74, "La 4f": 10, "Si 3p": 3, "S 3p": 2, "the rest": 10}}, "structure": {"cell": {"a": 10.358, "c": 5.851}, "sites": [["La", "6c", 0.1233, 0.3568, 0], ["Cu", "2a", 0, 0, 0.0223], ["Si", "2b", "1/3", "2/3", 0.4138], ["S", "2b", "1/3", "2/3", 0.7732], ["S", "6c", 0.0843, 0.2466, 0.5135], ["S", "6c", 0.1161, 0.5899, 0.2752]], "relaxed_in": "r²SCAN", "starting_structure": "a calculated one from the Materials Project"}, "ground_state": {"method": "r²SCAN", "program": "our DFT code", "energy_above_hull_meV_per_atom": 0, "magnetic_order": "none"}, "notes_on_the_results": {"notes": ["Part of La 5d lies far down, among the s bands, which pull its lower mark down to −11.8 eV, and can pull its centre too, which comes out at −3.53 eV, so neither is given as a value.", "Part of Si 3p lies far down, among the s bands, which pull its lower mark down to −12.6 eV, and can pull its centre too, which comes out at −7.09 eV, so neither is given as a value."]}, "run_times": {"this_property": ["Our DFT code, r²SCAN single point with density of states (24 atoms, 45 k-points, 490-point k-mesh for the density of states): 71 s on 16 vCPUs (AMD EPYC)."]}}